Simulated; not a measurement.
{"formula": "Ag2MgSiTe4", "space_group": "I-42m", "property": "point defect", "of": {"defect": "Ag on Mg's site"}, "method": {"name": "r²SCAN+rVV10 supercell at one k-point, searched from several starting structures in PBEsol, corrected for its size, and set against HSE06's band edges", "program": "VASP 6.6.1, with our DFT code for the band edges and the permittivity, and pydefect 0.10.1 for the correction"}, "notes": ["Charges from +1 to −3 were calculated, in a supercell of 48 atoms whose images lie 11.7 Å apart. There, at one mean-value k-point, away from Γ, VASP relaxed 15 defect structures with PBEsol, and then, with r²SCAN+rVV10, the best at each charge that the defect held. A relaxation stops, often at its first step in the second functional, once it is predicted to gain under 4 meV more in the first or 8 meV in the second, and that gain is counted. One that runs out of steps may have up to 50 meV left. The size correction (after Kumagai and Oba) uses a static permittivity of 9.8 to 9.9 by axis.", "Where Ag has a partly filled d or f shell, its levels are less sure, since r²SCAN misplaces such a shell.", "The remaining notes are on the crystal's structure and ground state.", "r²SCAN+rVV10 puts Cu's and Ag's filled d levels too high, so such a compound's gap is typically 0.6 to 1.1 eV too narrow, and can close.", "With spin–orbit coupling a gap in r²SCAN+rVV10 is usually too narrow, so it needn't be nearer the real one than the gap without."], "caution": "Some of these results are doubtful; see the notes after them.", "structure": {"cell": {"a": 6.27, "c": 12.535}, "sites": [["Ag", "4d", 0, 0.5, 0.25], ["Mg", "2a", 0, 0, 0], ["Si", "2b", 0, 0, 0.5], ["Te", "8i", 0.2297, 0.2297, 0.3799]], "relaxed_in": "r²SCAN+rVV10", "starting_structure": "a calculated one, made by putting other elements into a structure from the Materials Project or the Crystallography Open Database and relaxing it with the learned potential PET-OMat"}, "values": {"host_band_gap_eV": 1.42, "stable_charges": [0, -1], "transition_levels": [{"charges": "0/-1", "above_valence_band_eV": 0.14, "below_conduction_band_eV": 1.28, "kind": "probably a shallow acceptor"}], "formation_energy_with_fermi_level_at_valence_band_top_eV": {"0": 0.43, "-1": 0.57}, "formation_energy_with_fermi_level_in_mid_gap_eV": -0.14, "growth_for_these_energies": {"favours_the_defect": "most", "chemical_potentials_from_elements_at_0_K_eV": {"Ag": -0.08, "Mg": -1.97}, "in_equilibrium_with": ["the phases into which the crystal would decompose, in its place", "solid MgTe from the Materials Project", "solid MgTe₂ from the Materials Project", "solid Si₂Te₃ from our own calculations", "solid Ag₈SiTe₆ from Alexandria"]}, "unpaired_electrons": {"0": 1, "-1": 0}}, "ground_state": {"method": "r²SCAN+rVV10", "program": "our DFT code", "energy_above_hull_meV_per_atom": 30, "magnetic_order": "none"}, "notes_on_the_results": {"notes": ["Aligned by the mean electrostatic potential, HSE06's valence-band top lies 0.31 eV below r²SCAN+rVV10's, and its conduction-band bottom 0.14 eV above r²SCAN+rVV10's, whose gap is 0.97 eV with the supercell's settings. These values leave out spin–orbit coupling, which narrows the ground state's gap by 0.18 eV. Unless it is said below, a deep level stays put while those edges move, so its depth changes by that edge's shift.", "At a charge of 0 the hole has a wide orbital made of the band's own states, so that hole's energy is counted from the valence-band top, and moves with it from r²SCAN to HSE06.", "At a charge of −1, it has 4 Te at 2.81 Å, where Mg had 4 Te at 2.83 Å. At a charge of 0, with one unpaired electron, it has 4 Te at 2.81 Å, where Mg had 4 Te at 2.83 Å.", "These energies put the crystal 30 meV per atom above its competing phases of other formulas, which is within the functional's error, so it is taken as level with them, which narrows the chemical potentials' range or fixes them.", "With the Fermi level at the valence-band top, the formation energy is 0.59 eV at a charge of +1. By these runs that charge is never stable, and in a larger cell the defect may not keep it.", "With the Fermi level less than 0.85 eV below the conduction-band bottom its energy is below zero, so it would form until it had pushed the Fermi level back.", "The level (0/−1) is probably shallow, since nearly all of its depth is the correction for the cell's size. Only the nearest neighbours are listed, so longer bonds may be left out."], "on_the_method": {"known_error": "This sort of defect wasn't checked systematically, but donors' levels deeper than 0.1 eV were 0.4 eV from measured ones on average, and anion vacancies' 0.6 eV; formation energies were 0.5 eV off for Schottky and Frenkel pairs, nearly all in halides, and a like calculation of neutral oxygen vacancies was 0.8 eV off."}}, "run_times": {"this_property": ["Our DFT code, r²SCAN single point, 2 runs (8 atoms): 10 s (36 k-points) and 12 s (147 k-points) on 4 vCPUs (AMD EPYC).", "Our DFT code, r²SCAN single point with band energies, 2 runs (8 atoms, 36 k-points): 12 s (bands at 17 k-points) and 16 s (bands at 39 k-points) on 4 vCPUs (AMD EPYC).", "Our DFT code, HSE06 single point with band energies (8 atoms, 75 k-points, bands at 3 k-points): 78 s on 16 vCPUs (AMD EPYC).", "Our DFT code, r²SCAN single point with band energies (8 atoms, 75 k-points, bands at 4 k-points): 12 s on 4 vCPUs (Intel Xeon Platinum 8488C).", "Our DFT code, r²SCAN DFPT Γ-point phonons, permittivity and Born charges with their ground state (8 atoms, 5×5×5 k-mesh, 7×7×7 k-mesh for the density and further k-points of its own for the field's response): 4.6 min on 4 vCPUs (Intel Xeon 6975P-C).", "pydefect, finite-size charge corrections, 15 runs: 2 to 3 s each on 4 vCPUs, summing to 33 s.", "Its runs, timed or not, include those on the perfect crystal, and any on an element, but not those behind its hull of competing phases."]}}